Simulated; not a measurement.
{"formula": "C5H5Cs", "space_group": "Pnma", "property": "phonon spectrum", "method": {"name": "harmonic phonons by finite displacements in r²SCAN+rVV10", "program": "The DFT code for the forces and phonopy 4.13 for the interpolation, with our own scripts for the force constants and sums", "known_error": "In our tests of r²SCAN on insulators without moments, the highest optical frequency at Γ, without any longitudinal shift, was typically 1.3% from the measured one (91 crystals) and the entropy at 298 K 1.2% (62), with nine in ten within about 6 and 4%, but one soft polar mode was 30% too low."}, "notes": ["The force constants are from frozen waves at 8 distinct wavevectors, on a superlattice that is at least 10 Å across.", "The LO–TO splitting is from Born charges and ε∞ found by perturbation theory with r²SCAN.", "The sums over the modes are given whether or not the crystal survives to each temperature, and leave out anharmonicity and thermal expansion.", "An instability between the calculated wavevectors could be missed, as could a weak one to a uniform strain.", "The Debye temperature is that of a Debye spectrum with the same mean frequency, and can lie far from the usual one, which rests on the sound waves.", "Wavevectors q are in the reciprocal axes of the conventional cell.", "The remaining notes are on the crystal's structure and ground state.", "The gap in r²SCAN+rVV10 is typically 20 to 30% too narrow, by our tests."], "caution": "Some of these results are doubtful; see the notes after them.", "structure": {"cell": {"a": 11.371, "b": 8.57, "c": 5.498}, "sites": [["Cs", "4c", 0.138, 0.25, 0.0188], ["C", "4c", 0.4265, 0.25, 0.0635], ["C", "8d", 0.1026, 0.6165, 0.7011], ["C", "8d", 0.1498, 0.6675, 0.9252], ["H", "4c", 0.4588, 0.25, 0.8786], ["H", "8d", 0.0904, 0.4975, 0.6394], ["H", "8d", 0.1796, 0.5954, 0.075]], "relaxed_in": "r²SCAN+rVV10", "starting_structure": "a measured one from the Crystallography Open Database"}, "values": {"has_imaginary_modes": null, "highest_frequency_cm-1": 3215, "optical_frequencies_at_gamma_cm-1": [30, 31, 37, 41, 47, 55, 61, 79, 84, 87, 93, 94, 94, 96, 96, 100, 106, 141, 142, 143, 145, 150, 152, 153, 154, 155, 165, 174, 177, 187, 195, 197, 199, 630, 631, 632, 632, 633, 633, 634, 634, 667, 683, 689, 691, 693, 703, 706, 710, 711, 712, 714, 722, 811, 815, 823, 825, 832, 832, 832, 838, 854, 855, 856, 857, 857, 857, 862, 862, 1026, 1027, 1028, 1028, 1045, 1047, 1054, 1054, 1070, 1071, 1081, 1082, 1097, 1098, 1100, 1101, 1145, 1146, 1146, 1146, 1290, 1291, 1295, 1296, 1381, 1381, 1383, 1384, 1384, 1384, 1385, 1385, 1464, 1464, 1465, 1465, 1465, 1465, 1466, 1468, 3150, 3151, 3153, 3153, 3161, 3162, 3164, 3165, 3173, 3175, 3175, 3177, 3178, 3179, 3179, 3180, 3214, 3214, 3215, 3215], "frequencies_at_zone_boundary_cm-1": {"q = (1/2, 0, 0)": [18, 18, 21, 21, 36, 36, 51, 51, 61, 61, 73, 73, 88, 88, 91, 91, 94, 94, 104, 104, 141, 141, 151, 151, 152, 152, 158, 158, 160, 160, 176, 176, 190, 190, 200, 200, 630, 630, 632, 632, 632, 632, 634, 634, 687, 687, 690, 690, 703, 703, 710, 710, 711, 711, 721, 721, 813, 813, 824, 824, 832, 832, 835, 835, 854, 854, 856, 856, 857, 857, 862, 862, 1027, 1027, 1028, 1028, 1047, 1047, 1054, 1054, 1071, 1071, 1082, 1082, 1097, 1097, 1100, 1100, 1146, 1146, 1146, 1146, 1291, 1291, 1295, 1295, 1381, 1381, 1384, 1384, 1384, 1384, 1385, 1385, 1464, 1464, 1465, 1465, 1465, 1465, 1467, 1467, 3150, 3150, 3153, 3153, 3161, 3161, 3164, 3164, 3174, 3174, 3176, 3176, 3178, 3178, 3180, 3180, 3215, 3215, 3215, 3215], "q = (0, 1/2, 0)": [22, 22, 22, 22, 45, 45, 46, 46, 55, 55, 80, 80, 84, 84, 92, 92, 99, 99, 107, 107, 145, 145, 146, 146, 148, 148, 149, 149, 170, 170, 172, 172, 194, 194, 196, 196, 631, 631, 631, 631, 634, 634, 634, 634, 673, 673, 693, 693, 701, 701, 702, 702, 711, 711, 714, 714, 816, 816, 820, 820, 832, 832, 837, 837, 854, 854, 854, 854, 860, 860, 861, 861, 1028, 1028, 1029, 1029, 1049, 1049, 1049, 1049, 1077, 1077, 1078, 1078, 1098, 1098, 1099, 1099, 1146, 1146, 1146, 1146, 1293, 1293, 1293, 1293, 1382, 1382, 1382, 1382, 1384, 1384, 1384, 1384, 1463, 1463, 1464, 1464, 1467, 1467, 1467, 1467, 3152, 3152, 3152, 3152, 3163, 3163, 3163, 3163, 3176, 3176, 3176, 3176, 3179, 3179, 3179, 3179, 3215, 3215, 3215, 3215], "q = (1/2, 1/2, 0)": [24, 24, 24, 24, 50, 50, 50, 50, 67, 67, 67, 67, 85, 85, 85, 85, 101, 101, 101, 101, 147, 147, 147, 147, 149, 149, 149, 149, 173, 173, 173, 173, 195, 195, 195, 195, 631, 631, 631, 631, 634, 634, 634, 634, 685, 685, 685, 685, 702, 702, 702, 702, 713, 713, 713, 713, 818, 818, 818, 818, 834, 834, 834, 834, 854, 854, 854, 854, 860, 860, 860, 860, 1028, 1028, 1028, 1028, 1049, 1049, 1049, 1049, 1078, 1078, 1078, 1078, 1098, 1098, 1098, 1098, 1146, 1146, 1146, 1146, 1293, 1293, 1293, 1293, 1382, 1382, 1382, 1382, 1384, 1384, 1384, 1384, 1464, 1464, 1464, 1464, 1467, 1467, 1467, 1467, 3152, 3152, 3152, 3152, 3163, 3163, 3163, 3163, 3175, 3175, 3175, 3175, 3179, 3179, 3179, 3179, 3215, 3215, 3215, 3215], "q = (1/2, 1/2, 1/2)": [27, 27, 27, 27, 50, 50, 50, 50, 73, 73, 73, 73, 98, 98, 98, 98, 106, 106, 106, 106, 137, 137, 137, 137, 148, 148, 148, 148, 167, 167, 167, 167, 184, 184, 184, 184, 630, 630, 630, 630, 635, 635, 635, 635, 672, 672, 672, 672, 705, 705, 705, 705, 716, 716, 716, 716, 820, 820, 820, 820, 834, 834, 834, 834, 854, 854, 854, 854, 860, 860, 860, 860, 1030, 1030, 1030, 1030, 1051, 1051, 1051, 1051, 1082, 1082, 1082, 1082, 1095, 1095, 1095, 1095, 1145, 1145, 1145, 1145, 1292, 1292, 1292, 1292, 1381, 1381, 1381, 1381, 1384, 1384, 1384, 1384, 1464, 1464, 1464, 1464, 1468, 1468, 1468, 1468, 3152, 3152, 3152, 3152, 3162, 3162, 3162, 3162, 3176, 3176, 3176, 3176, 3181, 3181, 3181, 3181, 3214, 3214, 3214, 3214], "q = (0, 0, 1/2)": [29, 29, 36, 36, 45, 45, 46, 46, 49, 49, 84, 84, 93, 93, 100, 100, 108, 108, 114, 114, 130, 130, 140, 140, 146, 146, 151, 151, 167, 167, 171, 171, 177, 177, 186, 186, 630, 630, 631, 631, 633, 633, 635, 635, 669, 669, 681, 681, 697, 697, 706, 706, 716, 716, 721, 721, 818, 818, 824, 824, 833, 833, 834, 834, 854, 854, 855, 855, 858, 858, 861, 861, 1029, 1029, 1031, 1031, 1049, 1049, 1056, 1056, 1074, 1074, 1085, 1085, 1095, 1095, 1098, 1098, 1145, 1145, 1146, 1146, 1289, 1289, 1294, 1294, 1380, 1380, 1381, 1381, 1384, 1384, 1385, 1385, 1464, 1464, 1464, 1464, 1467, 1467, 1469, 1469, 3151, 3151, 3152, 3152, 3160, 3160, 3162, 3162, 3174, 3174, 3176, 3176, 3181, 3181, 3182, 3182, 3214, 3214, 3214, 3214], "q = (1/2, 0, 1/2)": [31, 31, 32, 32, 33, 33, 43, 43, 74, 74, 75, 75, 94, 94, 99, 99, 108, 108, 114, 114, 130, 130, 140, 140, 148, 148, 149, 149, 167, 167, 171, 171, 178, 178, 185, 185, 630, 630, 631, 631, 634, 634, 635, 635, 671, 671, 679, 679, 697, 697, 705, 705, 716, 716, 721, 721, 819, 819, 824, 824, 833, 833, 834, 834, 854, 854, 855, 855, 858, 858, 861, 861, 1030, 1030, 1031, 1031, 1049, 1049, 1056, 1056, 1074, 1074, 1085, 1085, 1095, 1095, 1098, 1098, 1145, 1145, 1146, 1146, 1289, 1289, 1294, 1294, 1380, 1380, 1381, 1381, 1384, 1384, 1385, 1385, 1464, 1464, 1464, 1464, 1467, 1467, 1469, 1469, 3151, 3151, 3152, 3152, 3160, 3160, 3162, 3162, 3174, 3174, 3176, 3176, 3181, 3181, 3182, 3182, 3214, 3214, 3214, 3214], "q = (0, 1/2, 1/2)": [35, 35, 39, 39, 39, 39, 51, 51, 55, 55, 84, 84, 97, 97, 99, 99, 103, 103, 109, 109, 136, 136, 137, 137, 144, 144, 150, 150, 164, 164, 170, 170, 184, 184, 184, 184, 630, 630, 631, 631, 635, 635, 635, 635, 668, 668, 678, 678, 704, 704, 706, 706, 711, 711, 719, 719, 819, 819, 822, 822, 834, 834, 835, 835, 854, 854, 854, 854, 860, 860, 860, 860, 1030, 1030, 1030, 1030, 1051, 1051, 1052, 1052, 1081, 1081, 1083, 1083, 1095, 1095, 1096, 1096, 1145, 1145, 1146, 1146, 1292, 1292, 1292, 1292, 1381, 1381, 1381, 1381, 1384, 1384, 1384, 1384, 1463, 1463, 1464, 1464, 1468, 1468, 1469, 1469, 3152, 3152, 3152, 3152, 3161, 3161, 3162, 3162, 3175, 3175, 3176, 3176, 3181, 3181, 3181, 3181, 3214, 3214, 3214, 3214]}, "dispersion_cm-1": {"(ζ, 0, 0)": {"ζ = 0": [0, 0, 0, 30, 31, 37, 41, 47, 55, 61, 79, 84, 87, 93, 94, 94, 96, 96, 100, "…", 3179, 3180, 3214, 3215, 3215, 3215], "ζ = 1/4*": [10, 11, 23, 26, 28, 40, 43, 49, 58, 61, 77, 82, 87, 88, 93, "…", 3180, 3180, 3214, 3215, 3215, 3215], "ζ = 1/2": [18, 18, 21, 21, 36, 36, 51, 51, 61, 61, 73, 73, 88, 88, 91, 91, 95, 95, 104, 104, 141, 141, 151, 151, 152, 152, 158, 158, 160, 160, "…", 3176, 3176, 3178, 3178, 3180, 3180, 3215, 3215, 3215, 3215]}, "(0, ζ, 0)": {"ζ = 0": [0, 0, 0, 30, 31, 37, 41, 47, 55, 61, 79, 84, 87, 93, 94, 94, 96, 100, "…", 3180, 3214, 3215, 3215, 3215], "ζ = 1/4*": [5, 13, 26, 32, 33, 37, 44, 46, 53, 61, 80, 84, 84, 88, 92, "…", 3179, 3179, 3180, 3215, 3215, 3215, 3215], "ζ = 1/2": [22, 22, 22, 22, 45, 45, 46, 46, 55, 55, 80, 80, 84, 84, 92, 92, 99, 99, 107, 107, 145, 145, 146, 146, 148, 148, 149, 149, 170, 170, "…", 3175, 3175, 3175, 3175, 3179, 3179, 3179, 3179, 3215, 3215, 3215, 3215]}, "(0, 0, ζ)": {"ζ = 0": [0, 0, 0, 30, 31, 37, 41, 47, 55, 61, 79, 87, 89, 93, 94, 94, 96, 100, "…", 3180, 3214, 3215, 3215, 3215], "ζ = 1/4*": [16, 21, 31, 36, 36, 37, 43, 52, 52, 55, 84, 88, 93, 93, 95, 95, "…", 3180, 3181, 3214, 3214, 3215, 3215], "ζ = 1/2": [29, 29, 36, 36, 45, 45, 46, 46, 49, 49, 84, 84, 93, 93, 100, 100, 108, 108, 114, 114, 130, 130, 140, 140, 146, 146, 151, 151, 167, 167, "…", 3176, 3176, 3181, 3181, 3181, 3181, 3214, 3214, 3214, 3214]}}, "density_of_states": {"bin_width_cm-1": 200, "percent_of_modes": [27, 0, 0, 15, 12, 15, 9, 6, 0, 0, 0, 0, 0, 0, 0, 12, 3]}, "mean_frequency_cm-1": 1091, "mean_frequency_by_element_cm-1": {"Cs": 61, "C": 797, "H": 1590}, "debye_temperature_of_the_mean_frequency_K": 2092, "widest_gap_cm-1": 1681, "branch_groups": [{"branches": 20, "range_cm-1": [0, 114], "kinetic_energy_percent": {"Cs": 55, "C": 41}}, {"branches": 16, "range_cm-1": [130, 200], "kinetic_energy_percent": {"C": 74, "H": 20}}, {"branches": 8, "range_cm-1": [630, 635], "kinetic_energy_percent": {"C": 83, "H": 17}}, {"branches": 12, "range_cm-1": [666, 729], "kinetic_energy_percent": {"H": 79, "C": 21}}, {"branches": 8, "range_cm-1": [811, 839], "kinetic_energy_percent": {"H": 78, "C": 22}}, {"branches": 8, "range_cm-1": [853, 862], "kinetic_energy_percent": {"C": 80, "H": 20}}, {"branches": 4, "range_cm-1": [1026, 1031], "kinetic_energy_percent": {"H": 67, "C": 33}}, {"branches": 4, "range_cm-1": [1045, 1056], "kinetic_energy_percent": {"H": 65, "C": 35}}, {"branches": 4, "range_cm-1": [1070, 1085], "kinetic_energy_percent": {"H": 80, "C": 20}}, {"branches": 4, "range_cm-1": [1095, 1101], "kinetic_energy_percent": {"H": 78, "C": 22}}, {"branches": 4, "range_cm-1": [1145, 1146], "kinetic_energy_percent": {"C": 89, "H": 11}}, {"branches": 4, "range_cm-1": [1289, 1296], "kinetic_energy_percent": {"H": 78, "C": 22}}, {"branches": 8, "range_cm-1": [1380, 1385], "kinetic_energy_percent": {"C": 86, "H": 14}}, {"branches": 8, "range_cm-1": [1463, 1469], "kinetic_energy_percent": {"C": 64, "H": 36}}, {"branches": 4, "range_cm-1": [3150, 3153], "kinetic_energy_percent": {"H": 92}}, {"branches": 4, "range_cm-1": [3160, 3165], "kinetic_energy_percent": {"H": 92}}, {"branches": 8, "range_cm-1": [3173, 3182], "kinetic_energy_percent": {"H": 91}}, {"branches": 4, "range_cm-1": [3214, 3215], "kinetic_energy_percent": {"H": 91}}], "zero_point_energy_meV_per_atom": 202.8, "vibrational_free_energy_meV_per_atom": {"50 K": 202, "100 K": 200, "200 K": 192, "298 K": 180, "600 K": 123, "1000 K": 10}, "vibrational_entropy_J_per_K_mol_atoms": {"50 K": 2.5, "100 K": 5.6, "200 K": 10.0, "298 K": 13.4, "600 K": 22.5, "1000 K": 31.6}, "isochoric_heat_capacity_J_per_K_mol_atoms": {"50 K": 3.4, "100 K": 5.4, "200 K": 7.5, "298 K": 10.0, "600 K": 15.9, "1000 K": 19.6}, "isochoric_specific_heat_at_298_K_J_per_g_K": 0.553, "mean_on_site_force_constant_N_per_m": {"Cs": 41, "C": 737, "H": 221}, "rms_displacement_along_one_axis_at_298_K_Å": null, "rms_displacement_along_one_axis_at_0_K_Å": null, "rms_displacement_by_axis_at_298_K_Å": null}, "ground_state": {"method": "r²SCAN+rVV10", "program": "dft", "energy_above_hull_meV_per_atom": 49, "magnetic_order": "none"}, "notes_on_the_results": {"notes": ["No mode is imaginary at the wavevectors that were calculated. Between them the interpolation dips to 4i cm⁻¹ in a few modes, which is probably its own error. Calculated directly at q = (0, 1/6, 0), where it gave 4i, the lowest mode is 5 cm⁻¹.", "The optical frequencies at Γ are without the shift of the longitudinal modes, which takes none above the highest.", "The zone's boundary is listed only where a wave doubles the cell. The softest mode there has 74% of its kinetic energy on Cs and 24% on C, and moves the atoms mostly along b.", "The displacements are unsettled and may be far off, and the sums at 50 to 200 K are less sure than the rest, since they rest on the longest waves, which the interpolation makes too soft.", "A mode at Γ or on the zone's boundary is too soft, beside the calculation's noise, to be sure of its frequency or that it's real.", "The dispersion's lines are in the reciprocal axes of the conventional cell, and run from Γ up to the wave that doubles the primitive cell. A point with * is interpolated, which is least sure for the lowest branches, and can make a real mode imaginary. At ζ = 0 the longitudinal modes have their shift for that direction. Here the interpolation may well make the lowest modes too soft. Only the lowest and the highest modes are listed, and … stands for the rest.", "The remaining notes are on the crystal's structure and ground state.", "Its volume ends 7% smaller than in the measured structure from which it began. The calculation leaves out thermal and zero-point expansion."]}, "run_times": {"this_property": ["r²SCAN+rVV10 single point, 177 runs: from 7 s (44 atoms, 32 k-points) to 1.8 min (264 atoms, 8 k-points) on 16 vCPUs, summing to 74 min.", "r²SCAN DFPT permittivity and Born charges with their ground state (44 atoms, 24 k-points, further k-points of its own for the field's response): 18 s on 16 vCPUs (AMD EPYC).", "phonopy, phonon spectrum and thermal properties from given force constants (44 atoms): 12 s on 4 vCPUs (AMD EPYC).", "phonopy, phonon density of states from given force constants (44 atoms): 4 s on 4 vCPUs (AMD EPYC).", "phonopy, phonon dispersion from given force constants (44 atoms): 2 s on 4 vCPUs (AMD EPYC).", "Together these used 20 vCPU-hours."]}}